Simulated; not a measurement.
{"formula": "Ag3PO4", "space_group": "P-43n", "property": "relaxed structure and ground state", "method": {"name": "B3LYP", "program": "dft", "in_general": "The crystal is relaxed with density functional theory in a plane-wave PAW code, using B3LYP, a hybrid functional that was fitted to molecules, with a fifth of exact exchange, with spin. DFT starts from a learned potential's guess (PET-MAD or PET-OMat) where that lies near the starting structure, and from the starting structure too where the guess goes far. A few collinear magnetic orders are tried wherever a moment survives, and the relaxation keeps the starting symmetry unless such an order lowers it. All this is at 0 K, for perfectly ordered crystals, without zero-point energy, spin–orbit coupling, a Hubbard U or long-range dispersion forces. Here r²SCAN relaxes each crystal first and searches its magnetic orders. B3LYP then relaxes it again on a coarser k-mesh, and its energy is corrected to the usual mesh by the change that r²SCAN shows between the two. In HSE06, where we tested it, that leaves an error of about 2 meV per atom in an insulator, and up to 20 in a metal. Where both functionals give a crystal no moments and a gap of over 0.15 eV, and r²SCAN shows that the coarser mesh displaces its structure, that is corrected in the same way."}, "structure": {"cell": {"a": 6.14}, "sites": [["Ag", "6c", 0.25, 0.5, 0], ["P", "2a", 0, 0, 0], ["O", "8e", 0.1461, 0.1461, 0.1461]], "relaxed_in": "B3LYP", "starting_structure": "a measured one from the Crystallography Open Database", "before_relaxation": {"space_group": "P-43n", "cell": {"a": 6.026}, "sites": [["Ag", "6c", 0.25, 0.5, 0], ["P", "2a", 0, 0, 0], ["O", "8e", 0.1486, 0.1486, 0.1486]]}}, "values": {"volume_Å3_per_atom": 14.47, "density_g_per_cm3": 6.01, "formation_energy_eV_per_atom": -1.236, "band_gap_eV": 2.1, "least_direct_gap_eV": 2.24, "magnetic_order": "none"}, "measured": ["Measured at an unlisted temperature: a = 6.026 Å (Masse et al., Zeitschrift für Kristallographie 144, 76, 1976; COD 1007043). The relaxed volume is 5.8% larger. In the measured cell, the relaxed fractional coordinates put every atom within 0.03 Å of its measured place."], "notes_on_the_results": {"notes": ["Relaxed Ag₃PO₄: space group P-43n, 16 atoms in the primitive cell, 14.47 Å³ per atom, 6.01 g/cm³", "Neighbours: Ag has 4 O at 2.44 Å and 2 Ag at 3.07 Å [AgO₄, with angles of 94 and 150°]. P has 4 O at 1.55 Å. O has 1 P at 1.55 Å and 3 Ag at 2.44 Å.", "Formation energy: −1.236 eV per atom, from fcc Ag (space group Fm-3m), black P (space group Cmce; measured enthalpies usually start from red P or else from white P, which lies higher) and O₂ molecules.", "Magnetism: no moments. No lower state with moments came from a search in r²SCAN, or from a start with high spins in B3LYP.", "r²SCAN had relaxed the crystal to 13.63 Å³ per atom.", "Band gap (B3LYP): 2.10 eV, indirect, from M to Γ. The least direct gap is 2.24 eV, at Γ. On this structure r²SCAN's gap is 0.58 eV, and its least direct gap is 0.70 eV."]}, "run_times": {"this_calculation": ["r²SCAN single point, 6 runs (16 atoms): from 8 s (54 k-points, light settings) to 43 s (256 k-points) on 4 vCPUs, summing to 2.0 min.", "r²SCAN relaxation (16 atoms, 5×5×5 k-mesh, 6 steps): 10 s on 4 vCPUs (AMD EPYC 9R45).", "B3LYP single point, 3 runs (16 atoms, 54 k-points): from 28 s to 54 s (spin-polarised) on 16 vCPUs (Intel Xeon), summing to 2.2 min.", "B3LYP single point, 2 runs (16 atoms, 54 k-points): 43 s and 77 s (spin-polarised) on 16 vCPUs (Intel Xeon).", "PBEsol+U single point (16 atoms, 3×3×3 k-mesh, spin-polarised): 5 s on 4 vCPUs (Intel Xeon 6975P-C).", "B3LYP relaxation (16 atoms, 54 k-points, 5 steps): 59 s on 16 vCPUs (AMD EPYC).", "r²SCAN single point with band energies, 3 runs (16 atoms, 5×5×5 k-mesh): from 16 s (bands at 6 k-points) to 41 s (bands at 36 k-points) on 4 vCPUs (Intel Xeon), summing to 88 s.", "B3LYP single point with band energies (16 atoms, 54 k-points, bands at 1 k-point): 24 s on 16 vCPUs (AMD EPYC).", "Together these used 1.7 vCPU-hours."]}}